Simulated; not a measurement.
{"formula": "Na2U2O7", "space_group": "C2/m", "property": "dielectric response", "method": {"name": "r²SCAN perturbation theory, at 0 K", "program": "dft", "known_error": "In our tests against measurements, in r²SCAN, electronic permittivities under 5, in transition metals' compounds, were typically 10% off (4 crystals), but no tested crystal had Pa or a heavier actinide."}, "notes": ["The indices and the reflectance, at normal incidence, hold well below the gap and above the vibrations, and the polarisability is by Clausius and Mossotti's relation. A single permittivity is a mean over directions, and the single index and the reflectance follow from the mean electronic permittivity. The principal indices are listed lowest first, and the birefringence is their spread.", "Tensors have x along a and y in the plane of a and b, and a Born tensor is that of the atom at its site's listed position, with a row for each direction of the field. An element's sites are numbered in the structure's order.", "The listed frequencies are harmonic, at Γ and transverse, with each degenerate set given once, and a negative one is imaginary. Stability away from Γ wasn't calculated.", "The values leave out spin–orbit coupling.", "The remaining notes are on the crystal's structure and ground state.", "Where empty 5f levels set the gap, that in r²SCAN can be far narrower than a hybrid functional's, and we haven't tested it against measurement.", "With spin–orbit coupling a gap in r²SCAN is usually too narrow, so it needn't be nearer the real one than the gap without."], "caution": "Some of these results are doubtful; see the notes after them.", "values": {"static_permittivity": null, "electronic_permittivity": 4.03, "ionic_permittivity": null, "refractive_index": 2.01, "principal_refractive_indices": [1.784, 2.087, 2.135], "birefringence": 0.351, "reflectance_below_the_gap": 0.112, "electronic_polarisability_Å3_per_formula_unit": 19.2, "static_permittivity_tensor": null, "electronic_permittivity_tensor": [[3.38, 0, -0.48], [0, 4.36, 0], [-0.48, 0, 4.36]], "born_charges_e": [{"site": "Na1", "mean": 1.22, "tensor": [[1.51, 0, 0.01], [0, 1.13, 0], [0.16, 0, 1.03]]}, {"site": "Na2", "mean": 1.18, "tensor": [[1.43, 0, 0.25], [0, 0.97, 0], [0.2, 0, 1.14]]}, {"site": "Na3", "mean": 1.22, "tensor": [[1.49, 0, 0.19], [0, 1.04, 0], [0.16, 0, 1.13]]}, {"site": "U1", "mean": 5.68, "tensor": [[5.04, -0.09, -0.76], [-0.54, 5.35, 0.54], [-0.92, 1.15, 6.64]]}, {"site": "U2", "mean": 5.91, "tensor": [[5.04, 0, -0.55], [0, 6.79, 0], [-0.38, 0, 5.9]]}, {"site": "O1", "mean": -1.48, "tensor": [[-2.53, 0, -0.62], [0, -0.96, 0], [-0.34, 0, -0.95]]}, {"site": "O2", "mean": -2.61, "tensor": [[-0.96, 0, 0.92], [0, -4.06, 0], [0.98, 0, -2.8]]}, {"site": "O3", "mean": -1.56, "tensor": [[-2.64, 0, -0.56], [0, -0.86, 0], [-0.82, 0, -1.17]]}, {"site": "O4", "mean": -1.54, "tensor": [[-2.5, -0.22, -0.63], [-0.27, -0.93, -0.14], [-0.62, -0.15, -1.2]]}, {"site": "O5", "mean": -2.64, "tensor": [[-0.95, -0.25, 1.25], [-0.27, -3.24, 1.13], [1.2, 0.83, -3.72]]}], "infrared_active_frequencies_cm-1": [-6, 5, 53, 70, 88, 92, 119, 124, 131, 141, 144, 169, 172, 185, 187, 198, 218, 227, 251, 262, 271, 277, 291, 295, 308, 323, 336, 338, 375, 419, 536, 537, 738, 757, 775, 801], "permittivity_that_each_adds": null, "other_optical_frequencies_cm-1": [87, 88, 102, 125, 137, 138, 155, 156, 166, 198, 232, 233, 256, 276, 294, 302, 318, 323, 360, 404, 447, 556, 568, 756, 776, 776, 823], "highest_polar_longitudinal_frequency_cm-1": 886}, "structure": {"cell": {"a": 12.806, "b": 7.805, "c": 6.902, "beta": 111.62}, "sites": [["Na", "2a", 0, 0, 0], ["Na", "2b", 0, 0.5, 0], ["Na", "4h", 0, 0.2455, 0.5], ["U", "4e", 0.25, 0.25, 0], ["U", "4i", 0.2593, 0, 0.5426], ["O", "4i", 0.1053, 0, 0.4488], ["O", "4i", 0.289, 0, 0.8986], ["O", "4i", 0.4148, 0, 0.6321], ["O", "8j", 0.0953, 0.2099, 0.89], ["O", "8j", 0.2431, 0.2958, 0.6811]], "relaxed_in": "r²SCAN", "starting_structure": "a calculated one from the Materials Project"}, "ground_state": {"method": "r²SCAN", "program": "dft", "energy_above_hull_meV_per_atom": 0, "magnetic_order": "none"}, "notes_on_the_results": {"notes": ["The static permittivity is too unsure to count as a result. A polar vibration, at 6i cm⁻¹, is too near zero to tell whether the crystal would distort, since for such a vibration a real frequency under 27 cm⁻¹ can't be told from an imaginary one. From the electrons and the real vibrations alone, the static permittivity would be 832 along b, and from 8.08 to 14.4 in the plane of a and c, with a mean of 285. That leaves out a polar vibration that came out imaginary or at zero, so a real crystal's value may be far higher for a field along that vibration's dipole.", "The lowest optical vibration's kinetic energy is 93% Na, and the highest one's 90% O.", "By site, the lowest vibration's kinetic energy is 92% Na1.", "The structure's symmetry forbids piezoelectricity."]}, "run_times": {"this_property": ["r²SCAN DFPT Γ-point phonons, permittivity and Born charges with their ground state (22 atoms, 60 k-points, 72-point k-mesh for the field's response in a reduced basis): 32 min on 16 vCPUs (AMD EPYC)."]}}